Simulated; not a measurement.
{"formula": "SrAu4Sn", "space_group": "F-43m", "property": "plasma frequency and Fermi velocity", "method": {"name": "r²SCAN", "program": "The DFT code and BoltzTraP2 26.3.1", "known_error": "In our tests on 28 metals, its plasma frequencies missed the measured ones by 13% in the median and were mostly too high, most of all in the magnets Fe and FeSn, at 1.7 and 2.6 times the measured."}, "notes": ["BoltzTraP2 interpolated the bands from 364 irreducible k-points. The sums over the Fermi surface are at 300 K, without spin–orbit coupling. The plasma frequency is Drude's, unscreened. All electrons are taken to have one mean free path λ, which isn't calculated. Correlations that make electrons heavier are left out."], "values": {"plasma_frequency_eV": 2.7, "rms_fermi_velocity_1e5_m_per_s": 5.46, "resistivity_times_mean_free_path_1e-16_ohm_m2": 38.2}, "structure": {"cell": {"a": 8.017}, "sites": [["Sr", "4a", 0, 0, 0], ["Au", "16e", 0.6249, 0.6249, 0.6249], ["Sn", "4c", 0.25, 0.25, 0.25]], "relaxed_in": "r²SCAN", "starting_structure": "a calculated one from the Alexandria database"}, "ground_state": {"method": "r²SCAN", "program": "dft", "energy_above_hull_meV_per_atom": 92, "magnetic_order": "none"}, "notes_on_the_results": {"notes": ["On their own k-mesh, these sums have 0.20 states per eV and atom at the Fermi level."]}, "run_times": {"this_property": ["r²SCAN single point with band energies, 3 runs (6 atoms, 7×7×7 k-mesh): from 10 s (bands at 72 k-points) to 22 s (bands at 145 k-points) on 4 vCPUs (AMD EPYC), summing to 43 s.", "r²SCAN single point with band energies, 4 runs (6 atoms, 7×7×7 k-mesh): from 8 s (bands at 364 k-points) to 19 s (bands at 320 k-points) on 16 vCPUs (AMD EPYC), summing to 50 s.", "BoltzTraP2, band interpolation and Boltzmann transport, 4 runs (6 atoms, 2 bands): from 4 s (29 irreducible k-points) to 6 s (364 irreducible k-points) on 4 vCPUs (AMD EPYC), summing to 19 s.", "Together these used 17 vCPU-minutes."]}}